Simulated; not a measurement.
{"formula": "VFeSb", "space_group": "F-43m", "property": "surface energy and work function", "of": {"face": "(1 0 0)", "termination": "half a plane of Fe, with VSb at 1.46 Å beneath it as cut"}, "method": {"name": "r²SCAN on a slab", "program": "dft", "known_error": "In our r²SCAN tests on four faces of Fe and Ni, work functions were 0.25 to 1.0 eV too low, and Fe's mean surface energy matched measurement; other magnets' are untested."}, "notes": ["Those differ slightly, which adds to the error of any difference between the runs, and can by itself fail a check.", "The slab was started in the crystal's magnetic order, and no other was tried at the face.", "The surface stress is rough: in our test on one face of a metal, it went from 0.8 to 1.9 N/m with the mesh and the thickness.", "The moments are sizes, for each element's outermost atoms, however deep those lie. Each is within a sphere whose radius is about 0.4 of its atom's shortest bond, so a change in that bond at the face changes the value by that alone.", "The cut leaves half of one plane on each side, and a face that ends in a whole plane can have very different values.", "The cut breaks 11.7 Fe–Sb (2.54 Å), 11.7 V–Fe (2.54 Å) and 11.7 V–Sb (2.93 Å) bonds per nm², for the two new faces together.", "The slab is bare and stoichiometric. A learned potential (PET-OMat) chose its cut and starting positions, from which r²SCAN relaxed it. A reconstruction may have been missed, and no other thickness was tried.", "The values leave out spin–orbit coupling.", "The remaining notes are on the crystal's structure and ground state.", "r²SCAN puts the magnetic metals Cr, Fe and Co too low in energy beside many of their compounds, so one that has been made can seem unstable, most of all where that element is among its competing phases.", "r²SCAN can give a metal moments that are too large, or that the real one lacks, and can choose the wrong order.", "r²SCAN's large moments on V made several metals' volumes over 5% too large in our tests."], "caution": "The crystal's structure or ground state is in some doubt; see the notes after the results.", "values": {"surface_energy_J_per_m2": 1.53, "work_function_eV": 3.59, "tensile_surface_stress_averaged_over_directions_N_per_m": -0.5, "outer_atoms_move_out_from_slab_middle_A": {"Fe": -0.17}, "moment_within_spheres_of_topmost_atoms_μB": {"Fe": 2.61, "V": 2.07}, "their_moment_within_spheres_in_the_crystal_μB": {"Fe": 1.81, "V": 1.55}}, "structure": {"cell": {"a": 5.856}, "sites": [["V", "4a", 0, 0, 0], ["Fe", "4c", 0.25, 0.25, 0.25], ["Sb", "4b", 0.5, 0.5, 0.5]], "relaxed_in": "r²SCAN", "starting_structure": "a calculated one from the Materials Project", "slab": {"atoms": 24, "thickness_A": 11.7, "surface_cell": {"a": 5.86, "b": 5.86, "gamma": 90.0}}}, "ground_state": {"method": "r²SCAN", "program": "dft", "energy_above_hull_meV_per_atom": 66, "magnetic_order": "ferrimagnetic"}, "notes_on_the_results": {"notes": ["The remaining notes are on the crystal's structure and ground state.", "Learned potentials relaxed some other structures of this formula and put them higher, and DFT didn't calculate them, so one may still be lower."]}, "run_times": {"this_property": ["The learned potential PET-OMat, first guess at the structure, which DFT may not use (3 atoms): 16 s on 4 vCPUs (AMD EPYC).", "The learned potential PET-OMat, screening and relaxations of candidate slabs, 3 runs (at most 96 atoms): from 24 s (1 face) to 2.5 min (7 faces) on 16 vCPUs (AMD EPYC), summing to 3.8 min.", "r²SCAN relaxation in a fixed cell, 3 runs (spin-polarised, cell with vacuum, 5 steps): from 28 s (12 atoms, 81 k-points) to 58 s (15 atoms, 63 k-points) on 16 vCPUs (AMD EPYC), summing to 2.3 min.", "r²SCAN single point, 4 runs (spin-polarised): from 35 s (12 atoms, 196 k-points, cell with vacuum) to 78 s (15 atoms, 140 k-points, cell with vacuum) on 16 vCPUs (AMD EPYC), summing to 3.9 min.", "r²SCAN single point (3 atoms, 3,920 k-points, spin-polarised): 2.2 min on 4 vCPUs (AMD EPYC).", "r²SCAN single point (3 atoms, 4,480 k-points, spin-polarised): 14 min on 4 vCPUs (AMD EPYC).", "Together these used 3.8 vCPU-hours.", "These runs were for 3 cuts of its faces together."]}}